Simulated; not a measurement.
{"formula": "Ta2IrTe6", "space_group": "C2/m", "property": "electric field gradients and quadrupole couplings", "method": {"name": "r²SCAN+rVV10", "program": "dft", "known_error": "These runs use's own PAW data, which differ from the ground state's."}, "notes": ["The gradients are for atoms at rest. Vzz is the tensor's principal value of largest size. A coupling is the size of eQVzz/h, for the isotope's tabulated quadrupole moment Q (Stone, IAEA, INDC(NDS)-0833, 2021). A site's number counts its element's sites in the structure's order.", "Spin–orbit coupling is left out, which can move the gradients at and beside Ir, Ta and Te. In our tests it moved some heavy elements' by next to nothing, and Bi's in Bi₂Se₃ by over half."], "caution": "Some of these results are doubtful; see the notes after them.", "values": {"sites": {"Ir": {"Vzz_1e21_V_per_m2": -11.6, "asymmetry": 0.5, "Vzz_axis": "at 67° to its shortest bond (to Te)", "isotope": "191Ir", "quadrupole_coupling_size_MHz": 230, "highest_NQR_line_MHz": 120}, "Ta": {"Vzz_1e21_V_per_m2": 14.1, "asymmetry": 0.79, "isotope": "181Ta", "quadrupole_coupling_size_MHz": 1084, "highest_NQR_line_MHz": 217}, "Te1": {"Vzz_1e21_V_per_m2": -8.89, "asymmetry": 0.73}, "Te2": {"Vzz_1e21_V_per_m2": -17.8, "asymmetry": 0.49}, "Te3": {"Vzz_1e21_V_per_m2": -25.5, "asymmetry": 0.52}}}, "structure": {"cell": {"a": 15.069, "b": 3.637, "c": 9.053, "beta": 105.01}, "sites": [["Ir", "2a", 0, 0, 0], ["Ta", "4i", 0.3159, 0, 0.621], ["Te", "4i", 0.1282, 0, 0.5692], ["Te", "4i", 0.1796, 0, 0.133], ["Te", "4i", 0.4948, 0, 0.2085]], "relaxed_in": "r²SCAN+rVV10", "starting_structure": "a calculated one from the Alexandria database"}, "ground_state": {"method": "r²SCAN+rVV10", "program": "dft", "energy_above_hull_meV_per_atom": 87, "magnetic_order": "none"}, "notes_on_the_results": {"notes": ["By Löwdin's projections in the DFT code, Ir's d orbitals hold 8.14 electrons, and dxy + dx²−y² − (dxz + dyz)/2 − dz² is −0.03, with z along the axis of Vzz. These counts move charge from anions to cations, so they compare only between sites with like neighbours, and to about 0.03 electron. A positive imbalance makes Vzz more positive, but uneven p orbitals, which aren't counted, often outweigh it.", "The gradient at Ir is less sure than the known error says.", "At Ta, Te1, Te2 and Te3, a coarser mesh of k-points may change the gradient by up to a quarter, or by 0.04 × 10²¹ V/m² where it is small."]}, "run_times": {"this_property": ["r²SCAN+rVV10 single point with electric field gradients (9 atoms, 1,920 k-points): 61 s on 16 vCPUs (Intel Xeon).", "r²SCAN+rVV10 single point with electric field gradients on a coarser k-mesh as a check (9 atoms, 960 k-points): 2.7 min on 4 vCPUs (Intel Xeon).", "r²SCAN+rVV10 single point (9 atoms, 432 k-points): 16 s on 16 vCPUs (AMD EPYC).", "Together these used 31 vCPU-minutes."]}}